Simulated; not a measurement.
{"formula": "CuBSe2", "space_group": "Pna2_1", "property": "point defect", "of": {"defect": "Se vacancy", "site": ["Se", "4a", 0.1072, 0.144, 0.607]}, "method": {"name": "r²SCAN supercell at one k-point, searched from several starting structures in PBEsol, corrected for its size, and set against HSE06's band edges", "program": "VASP 6.6.1, with our DFT code for the band edges and the permittivity, and pydefect 0.10.1 for the correction", "known_error": "Seven anion vacancies' levels were 0.6 eV from measured ones on average; formation energies were 0.5 eV off for Schottky and Frenkel pairs, nearly all in halides, and a like calculation of neutral oxygen vacancies was 0.8 eV off."}, "notes": ["The remaining notes are on the crystal's structure and ground state.", "r²SCAN puts Cu's and Ag's filled d levels too high, so such a compound's gap is typically 0.6 to 1.1 eV too narrow, and can close."], "caution": "Some of these results are doubtful; see the notes after them.", "structure": {"cell": {"a": 6.137, "b": 7.381, "c": 5.986}, "sites": [["Cu", "4a", 0.0876, 0.1257, 0], ["B", "4a", 0.0647, 0.6266, 0.0084], ["Se", "4a", 0.0577, 0.6044, 0.6558], ["Se", "4a", 0.1072, 0.144, 0.607]], "relaxed_in": "r²SCAN", "starting_structure": "a calculated one from the Alexandria database"}, "values": {"host_band_gap_eV": 2.6, "stable_charges": [2, 0, -2], "further_charges_may_be_stable": true, "transition_levels": [{"charges": "+2/0", "above_valence_band_eV": 0.27, "below_conduction_band_eV": 2.34}, {"charges": "0/-2", "above_valence_band_eV": 1.05, "below_conduction_band_eV": 1.56}], "formation_energy_with_fermi_level_at_valence_band_top_eV": {"+2": 1.62, "+1": 2.31, "0": 2.15, "-1": 3.39, "-2": 4.24}, "formation_energy_with_fermi_level_in_mid_gap_eV": 1.64, "growth_for_these_energies": {"favours_the_defect": "most", "chemical_potentials_from_elements_at_0_K_eV": {"Se": -0.31}, "in_equilibrium_with": ["the phases into which the crystal would decompose, in its place", "solid BSe from our own calculations", "solid B₇Se₃ from our own calculations"]}, "opposite_growth": {"chemical_potentials_from_elements_at_0_K_eV": {"Se": -0.11}, "in_equilibrium_with": ["the phases into which the crystal would decompose, in its place", "solid BSe from our own calculations", "solid BSe₂ from the Materials Project"], "adds_to_formation_energy_eV": 0.21}, "capture_of_a_carrier": {"charge_before": 0, "captures": "electron", "zero_phonon_line_eV": 1.36, "relaxation_energy_eV": 0.18, "mean_phonon_energy_meV": 43, "huang_rhys_factor": 4.2, "classical_barrier_to_nonradiative_capture_eV": 1.95, "emission_peak_if_radiative_eV": 1.18, "emission_width_at_300_K_eV": 0.25}}, "ground_state": {"method": "r²SCAN", "program": "our DFT code", "energy_above_hull_meV_per_atom": 44, "magnetic_order": "none"}, "notes_on_the_results": {"notes": ["Charges from +2 to −4 were calculated, in a supercell of 64 atoms whose images lie 11.3 Å apart. There, at one mean-value k-point, away from Γ, VASP relaxed 22 defect structures with PBEsol, and then, with r²SCAN, the best at each charge that the defect held. A relaxation stops, often at its first step in the second functional, once it is predicted to gain under 4 meV more in the first or 8 meV in the second, and that gain is counted. One that runs out of steps may have up to 50 meV left. The size correction (after Kumagai and Oba) uses a static permittivity of 9.3 to 9.8 by axis. Of two sites it is on the one that is lowest at a charge of +2, by 0.96 eV in PBEsol. Its other charges were started only there, and on another site its levels may differ.", "Aligned by the mean electrostatic potential, HSE06's valence-band top lies 0.55 eV below r²SCAN's, and its conduction-band bottom 0.19 eV above r²SCAN's, whose gap is 1.86 eV with the supercell's settings. Unless it is said below, a deep level stays put while those edges move, so its depth changes by that edge's shift.", "The level (+2/0) takes more than one electron at once (negative U), and there the charge +1 lies 0.43 eV higher. The level (0/−2) takes more than one electron at once (negative U), and there the charge −1 lies 0.20 eV higher.", "At a charge of +2, its 2 nearest B (at first 2.09 Å away) move about 0.8 Å outwards, and its 2 nearest Cu (at first 2.36 to 2.41 Å away) move about 0.6 Å outwards. At a charge of 0, one Cu atom nearby moves 2.5 Å, into the empty site, and then has 2 B at 2.09 Å and 1 Cu at 2.61 Å. At a charge of −2, one B atom nearby moves 2.5 Å, into the empty site, and then has 1 B at 1.66 Å and 2 Cu at 1.94 to 2.00 Å. At a charge of −3, with one unpaired electron and 68% of the atoms' spin on one B and two Cu, one B atom nearby moves 2.5 Å, into the empty site, and then has 1 B at 1.64 Å and 2 Cu at 1.91 to 1.99 Å.", "At a charge of −4 it or the atoms near it can rearrange, but the best such structure that was found misses being stable by 0.25 eV where it comes nearest: one B atom nearby moves 2.3 Å, into the empty site, and then has 1 B at 1.56 Å and 2 Cu at 1.89 to 1.99 Å.", "These energies put the crystal 44 meV per atom above its competing phases of other formulas, so it is taken as level with them, which narrows the chemical potentials' range or fixes them.", "At a charge of 0 the defect can capture an electron from the conduction-band bottom, which frees 1.36 eV. The atoms then move, by 2.6 amu^½ Å in mass-weighted distance, and give 0.18 eV to phonons, so the emission peaks at 1.18 eV. By the forces that set off that motion, the phonons' mean energy is 43 meV, and so the Huang–Rhys factor is 4.2. That makes the band 0.21 eV wide at half its height in the cold, and 0.25 eV at 300 K. The two states' parabolas cross 1.9 eV up, which is the classical barrier to capture without light. Any error in HSE06's gap passes into these energies. This capture is at the level (0/−1), 1.24 eV above the valence-band top and 1.36 eV below the conduction-band bottom. That isn't among the levels above, since the state at a charge of −1 misses being stable by 0.20 eV where it comes nearest. In that state, with one unpaired electron and 55% of the atoms' spin on one Cu and two B, one Cu atom nearby moves 2.5 Å, into the empty site, and then has 2 B at 2.02 Å and 1 Cu at 2.58 Å. Stiff modes rule the phonons' mean energy, so the Huang–Rhys factor is a lower bound. In our tests in GaN, this method's emission peaks were 0.15 to 0.9 eV too low.", "That near the valence-band top, and at so high a charge, (+2/0) may not lie in the gap at all, given the error of the correction for the cell's size. At a charge of −3 the defect has more electrons than its kind usually holds. The extra electrons may be trapped on the host's atoms beside it, and no run shows whether they would be lower if trapped far away.", "A charge more negative than −2 would be unusual for this defect, and isn't counted. With the Fermi level at the conduction-band bottom, B on Se's site and a distant vacancy of B together cost 3.2 eV less, so there this vacancy may turn into such a pair. Whether a charge more negative than −2 is stable isn't known, since that turns on an energy that this method can't give.", "These numbers aren't settled, and are only for information. With the Fermi level at the valence-band top, the formation energy came out at 6.20 eV at a charge of −3 and 9.06 eV at −4. Counted from the valence-band top, the runs put the level (−2/−3) at 1.96 eV.", "With the Fermi level less than 0.48 eV below the conduction-band bottom its energy is below zero, so it would form until it had pushed the Fermi level back.", "The level (+2/0) lies inside r²SCAN's own valence band, and would leave the gap if it moved with that edge to HSE06's. At a charge of 0 it has in effect become Cu on Se's site beside a vacancy of Cu. At a charge of −2 and −3 it has in effect become B on Se's site beside a vacancy of B. No barrier to that change was calculated, so a plain vacancy may persist, with other levels. Only the nearest neighbours are listed, so longer bonds may be left out. HSE06 often makes so wide a gap too narrow, by a few tenths of an eV or, in the widest, by over 2 eV, so levels may lie further from one edge or both than is given, and one just inside the true gap may be missed. The edges' error also passes into the formation energies of charged states, and of those with a shallow or localised carrier.", "Another form of this crystal is 2 meV per atom lower, so this one may be unstable to a distortion that this supercell can't hold."]}, "run_times": {"this_property": ["Our DFT code, r²SCAN single point (16 atoms, 36 k-points): 13 s on 4 vCPUs (AMD EPYC).", "Our DFT code, HSE06 single point with band energies (16 atoms, 32 k-points, bands at 4 k-points): 2.3 min on 16 vCPUs (AMD EPYC).", "Our DFT code, r²SCAN single point with band energies (16 atoms, 64 k-points, bands at 4 k-points): 21 s on 4 vCPUs (AMD EPYC).", "Our DFT code, r²SCAN DFPT Γ-point phonons, permittivity and Born charges with their ground state (16 atoms, 72 k-points, further k-points of its own for the field's response): 2.1 min on 16 vCPUs (AMD EPYC).", "pydefect, finite-size charge corrections, 26 runs: 2 to 4 s each on 4 vCPUs (AMD EPYC), summing to 61 s.", "Its runs, timed or not, include those on the perfect crystal, and any on an element, but not those behind its hull of competing phases."]}}